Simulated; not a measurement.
{"property": "core-level binding energies and their shifts (XPS)", "surface": "bare NiSi(010), in the setting Pnma, whose b is the shortest axis", "species": "SiH3 (silyl radical), after a reaction on the surface. It is split into SiH2 (bonded to the surface's Ni and Si) and H (bonded to the surface's Si). Within the adsorbate 1 Si–H bond opened.", "structure_from": "r²SCAN+rVV10 in our DFT code relaxed it, after a search with a learned potential. That search was for the whole adsorbate and met this product on the way, so other products may lie lower, and the barrier to it wasn't calculated. In that functional it lies at -3.50 eV from the clean slab and the free adsorbate.", "series": ["Core levels of the products of the adsorption of SiHx on bare NiSi(010), in the setting Pnma, whose b is the shortest axis, changing the number of H", "Core levels of the products of the adsorption of SiH3 on bare silicides and aluminides, changing the compound"], "slab": "The slab was cut from the bulk crystal, with 5 atomic layers. The lowest 2 are held at the bulk's places. Here its cell has 40 Ni, 41 Si and 3 H in all, on 1.13 nm², which makes 0.89 of the added species per nm². This five-layer slab takes a (1×2) distortion of up to 0.5 Å, which is calculated and not a measured one, and an adsorbate can change it. The clean face is metastable, as a rearranged form of a slab of 80 atoms lies about 0.1 eV lower in r²SCAN+rVV10.", "definition": "A binding energy is the energy that takes one electron out of that atom's core shell, with the other electrons relaxed and the nuclei held, as in the main line of an X-ray photoelectron spectrum (XPS). It counts from the Fermi level. For a shift from a gas, the clean face's work function is added. A shift is this line less the other, so that a positive one is a higher binding energy. Its initial-state part is the change in the depth of the shell's Kohn–Sham level without a hole, and its final-state part is the rest, which is negative where the hole is better screened. Satellites, multiplets and vibrations are left out.", "method": "Plane-wave PAW DFT in VASP 6.6.1, in r²SCAN, RPBE and PBEsol, all on that one structure, with a cutoff of 450 eV, real-space projectors, Gaussian smearing of 0.15 eV, a shifted 3×3 mesh, and the Coulomb kernel cut off across the vacuum. The PAW files are Ni, Si_GW and H. Each energy is the difference of two self-consistent total energies, with and without the hole (ΔSCF). The hole is spherical and has no spin, and the rest of the core is frozen. The runs have no spin. The electron goes to the Fermi level. Our own classical correction, for a charge and its mirror image with the calculated dipole, takes out the repulsion of the hole's periodic images. Charges are Bader's, from critic2, and count the hole's own. They're only a rough guide to a shift, since a hole makes its atom's basin swell, and the border between two atoms of one element moves easily. So a species' gain of Bader electrons overstates what the hole draws from the slab, most of all where its atom is bonded to the surface. A bond here is a distance within about 0.4 Å of the sum of two covalent radii. For H that is 0.3 Å, so a line's fragment may be named without an H that bridges to the surface.", "scale": "The calculation gives only differences, so each functional is made to match one measured line of each element, which no shift depends on: Si 2p3/2 at 107.1 eV in SiH4 gas (our estimate from the 107.3 eV that Ozaki et al., 2016 give for Si 2p, which we take for the doublet's centre); Ni 2p3/2 at 852.8 eV from the Fermi level in NiAl (as given by Hsu et al., 1988).", "known_errors": "Our lab check was on faces of metals, clean and with atoms or small molecules. r²SCAN missed 19 measured shifts of the substrate's own top atoms by 0.07 eV on average, or 20% of their mean size (RPBE by 0.06 eV and PBEsol by 0.06 eV), and by 0.1 at most, and had the right sign in 15 of the 15 of 0.2 eV or more. It missed 34 binding energies by 0.20 eV on average, or 0.05% (RPBE by 0.26 eV and PBEsol by 0.27 eV), and by 0.7 at most. In a change of those from one species or surface to another it missed by 0.29 eV, or 23% of the changes' mean size. That met our own marks. It had no case like this one, with such a species on this sort of substrate, so these values' errors may be larger. The scale of Ni is set in a metallic crystal, and carries over to other materials less well. On such scales r²SCAN's binding energies of gases were off from measurements by -0.1 to +0.1 eV for Sn, -1.2 to -0.3 eV for Ti, -1.1 to -0.3 eV for Cr, +0.3 to +0.4 eV for Fe and +0.2 to +0.9 eV for Co (at most 0.3%), and no other element was tested. A distance between such a line and another element's has that error too, and shifts between like compounds should be surer. On the molecules by which we chose the PAW files, r²SCAN's shifts differed on average from those of all-electron PySCF, whose whole core relaxes, by 0.18 eV for Si (7%; 6 molecules; 0.11 eV in the final-state part alone) and 0.08 eV for Ni (8%; 3 molecules; 0.23 eV in the final-state part alone). In tests on Al, Cu or Ru, a line moved by 0.02 eV on average and 0.07 at most with the holes twice as far apart, at the same coverage (6 holes, in PBEsol); by 0.01 eV on average and 0.02 at most with a finer k-mesh (6 holes, in PBEsol); by 0.04 eV on average and 0.14 at most with a cutoff of 600 eV and exact projectors (6 holes, in r²SCAN). At the top of a tall species the holes' distance moved one by 0.11 eV. No thicker slab of a metal was tested. No shift of a surface species from a free molecule was checked against measurements, and such a one also has the error of the face's vacuum level. The lines are for this coverage, and include the field of the species in the other cells. In three PBEsol tests outside metals, a quarter of the coverage moved a line by 0.14 to 0.37 eV, or 14 to 27% of the species' change to the vacuum level. A line also depends on its structure: bonds 0.02 Å shorter moved one molecule's Hf 4f by 0.22 eV.", "substrate": {"about": "Its own lines are of a hole in a supercell of 96 atoms of the bulk crystal, at the slab's calculated lattice. The scales' crystals have lattices of their own, so even a pure metal's line can differ a little from the one that sets its scale.", "binding_energy_eV": {"Ni 2p3/2": {"r²SCAN": 853.74, "RPBE": 853.68, "PBEsol": 853.66}, "Si 2p3/2": {"r²SCAN": 99.57, "RPBE": 99.68, "PBEsol": 99.77}}, "clean_face's_work_function_eV": {"r²SCAN": 4.72, "RPBE": 4.54, "PBEsol": 4.73}, "work_function_with_the_species_in_r²SCAN_eV": 4.76}, "lines": [{"line": "Si 2p3/2", "atom": "Si1", "which_is": "Si in SiH2, bonded to 2 H, and to 2 Si and Ni of the surface", "atoms_like_it_with_itself": 1, "bond_lengths_ang": {"H": [1.49, 1.6], "surface Si": [2.29, 2.35], "surface Ni": [2.52]}, "height_over_the_clean_face's_outermost_heavy_atom_ang": 1.5, "binding_energy_eV": {"r²SCAN": 99.45, "RPBE": 99.5, "PBEsol": 99.56}, "shifts": [{"from": "the substrate's own line", "eV": {"r²SCAN": -0.12, "RPBE": -0.17, "PBEsol": -0.2}, "initial-state_part_in_r²SCAN_eV": -0.42, "final-state_part_in_r²SCAN_eV": 0.3}, {"from": "free SiH4's Si bonded to 4 H", "eV": {"r²SCAN": -2.93, "RPBE": -3.06, "PBEsol": -2.81}, "initial-state_part_in_r²SCAN_eV": 0.84, "final-state_part_in_r²SCAN_eV": -3.77}], "in_r²SCAN": {"bader_charge_without_and_with_the_hole_e": [1.15, -0.17], "species'_gain_of_bader_electrons_with_the_hole": 1.66, "correction_for_the_hole's_images_already_included_eV": 0.0}}, {"line": "Ni 2p3/2", "atom": "Ni2", "which_is": "surface Ni bonded to H and 4 Si, and to Si of the species", "atoms_like_it_with_itself": 1, "bond_lengths_ang": {"H": [1.68], "Si": [2.26, 2.31, 2.32, 2.32], "species Si": [2.52]}, "height_over_the_clean_face's_outermost_heavy_atom_ang": 0.1, "binding_energy_eV": {"r²SCAN": 853.03, "RPBE": 853.0, "PBEsol": 853.0}, "shifts": [{"from": "the substrate's own line", "eV": {"r²SCAN": -0.71, "RPBE": -0.68, "PBEsol": -0.66}, "initial-state_part_in_r²SCAN_eV": -0.66, "final-state_part_in_r²SCAN_eV": -0.05}], "in_r²SCAN": {"bader_charge_without_and_with_the_hole_e": [-0.37, 0.0], "correction_for_the_hole's_images_already_included_eV": 0.0}}, {"line": "Si 2p3/2", "atom": "Si3", "which_is": "surface Si bonded to 4 Ni and Si, and to Si of the species", "atoms_like_it_with_itself": 2, "bond_lengths_ang": {"Ni": [2.27, 2.31, 2.39, 2.45], "Si": [2.54], "species Si": [2.35]}, "height_over_the_clean_face's_outermost_heavy_atom_ang": 0.1, "binding_energy_eV": {"r²SCAN": 98.98, "RPBE": 99.1, "PBEsol": 99.22}, "shifts": [{"from": "the substrate's own line", "eV": {"r²SCAN": -0.59, "RPBE": -0.57, "PBEsol": -0.54}, "initial-state_part_in_r²SCAN_eV": -0.58, "final-state_part_in_r²SCAN_eV": -0.01}], "in_r²SCAN": {"bader_charge_without_and_with_the_hole_e": [0.32, -0.71], "range_of_the_like_atoms'_initial-state_shifts_from_this_one_eV": [0.0, 0.14], "correction_for_the_hole's_images_already_included_eV": 0.0}}, {"line": "Si 2p3/2", "atom": "Si4", "which_is": "surface Si bonded to H, 4 Ni and Si", "atoms_like_it_with_itself": 1, "bond_lengths_ang": {"H": [1.5], "Ni": [2.27, 2.33, 2.36, 2.36], "Si": [2.59]}, "height_over_the_clean_face's_outermost_heavy_atom_ang": 0.1, "binding_energy_eV": {"r²SCAN": 99.09, "RPBE": 99.2, "PBEsol": 99.29}, "shifts": [{"from": "the substrate's own line", "eV": {"r²SCAN": -0.47, "RPBE": -0.48, "PBEsol": -0.48}, "initial-state_part_in_r²SCAN_eV": -0.58, "final-state_part_in_r²SCAN_eV": 0.11}], "in_r²SCAN": {"bader_charge_without_and_with_the_hole_e": [0.98, 0.06], "correction_for_the_hole's_images_already_included_eV": 0.0}}], "agreement_of_the_functionals": {"shifts_whose_sign_they_agree_on": 5, "shifts_whose_sign_they_disagree_on": 0, "their_mean_span": "0.09 eV, or 9% of the shifts' mean size"}, "clean_face's_top_atoms'_binding_energies_in_r²SCAN_eV": ["Si bonded to 4 Ni and Si, 0.0 Å deep: 98.99", "Ni bonded to 4 Si, 0.0 Å deep: 852.90", "Si bonded to 5 Ni, 0.0 Å deep: 99.49", "Ni bonded to 5 Si, 0.1 Å deep: 852.82", "Ni bonded to 6 Si, 1.4 Å deep: 853.49", "Si bonded to 6 Ni and Si, 1.7 Å deep: 99.35", "Ni bonded to 6 Si, 2.0 Å deep: 853.55"], "structure": {"about": "In Å, with z along the outward normal. The atoms with lines are numbered, and the rest of the species and the slab's nearest atoms follow.", "cell_ang": [[10.179, 0.0, 0.0], [0.0, 11.095, 0.0], [0.0, 0.0, 20.0]], "atoms": ["Si1 0.00 0.00 0.00", "Ni2 -0.19 -2.04 -1.46", "Si3 -0.99 1.58 -1.43", "Si4 -3.56 -0.60 -1.43", "H 0.17 0.11 1.48", "H -0.88 -1.33 -0.10", "H -3.31 -0.02 -0.07", "Si 0.79 -3.20 -3.13", "Ni -5.27 -2.09 -1.64", "Ni -2.70 3.06 -1.60", "Si 1.65 -0.62 -1.46", "Si -1.70 -1.36 -3.06", "Ni -0.16 3.73 -1.66", "Si -1.01 -4.21 -1.58", "Ni -2.75 -2.77 -1.70", "Ni -2.56 0.80 -3.04", "Ni -5.11 0.17 -3.03", "Ni -0.02 0.13 -3.14", "Si 0.81 2.30 -3.07", "Ni 2.43 -2.74 -1.68", "Si -1.73 4.23 -3.19", "Si -4.30 -3.27 -3.21", "Si -6.06 1.61 -1.54", "Si -3.53 -0.39 -4.78", "Ni -0.13 -1.91 -4.83", "Si -1.00 1.37 -4.80", "Si -4.22 2.35 -3.09"]}, "run_times": ["the ground state of a slab in VASP, in PBEsol and then RPBE and then r²SCAN (84 atoms): 999 s on 16 vCPUs (AMD EPYC).", "a core hole of a slab in VASP, in PBEsol and then RPBE and then r²SCAN, 4 runs (84 atoms): 1,450 to 1,610 s each on 16 vCPUs (AMD EPYC, Intel Xeon)."]}